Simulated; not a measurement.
{"formula": "Ba3LaTi4O12", "space_group": "P4/mmm", "property": "magnetic ground state among collinear orders", "method": {"name": "r²SCAN+U (U = 1.4 eV on Ti)", "program": "dft", "known_error": "On oxides and halides with a U in our tests, it told rightly whether a magnet has a net moment or is an antiferromagnet in 158 of 184, missed measured ordered moments by 0.3 μB on average, and gave an order to 10 of 11 that really have none. Its competing phases and elements may have used any of our builds. Put on one zero, their energies agreed within 0.13 meV per atom in nine of ten, but about one magnetic run in fifty ended in another state."}, "notes": ["The moments are spins alone, and a site's is that within a sphere whose radius is about 0.4 of its atom's shortest bond.", "The polarisation is averaged over about 0.1 eV."], "caution": "Some of these results are doubtful; see the notes after them.", "structure": {"cell": {"a": 5.64, "c": 7.946}, "sites": [["Ba", "1a", 0, 0, 0], ["Ba", "1b", 0, 0, 0.5], ["Ba", "1c", 0.5, 0.5, 0], ["La", "1d", 0.5, 0.5, 0.5], ["Ti", "4i", 0, 0.5, 0.2516], ["O", "2e", 0, 0.5, 0.5], ["O", "2f", 0, 0.5, 0], ["O", "8r", 0.2555, 0.2555, 0.259]], "relaxed_in": "r²SCAN+U (U = 1.4 eV on Ti)", "starting_structure": "a guess, made by putting other elements into another crystal's structure, and relaxing or resizing it with learned potentials"}, "values": {"magnetic_order": "ferromagnetic", "kind_of_order_is_decided_in_this_method": true, "net_moment_μB_per_formula_unit": 1.0, "magnetisation_T": 0.046, "site_moments_μB": {"Ti": 0.2}, "spin_polarisation_at_fermi_level_percent": 87, "list_of_orders": [{"order": "parallel spins", "energy_meV_per_magnetic_atom": 0}, {"order": "no moments", "energy_meV_per_magnetic_atom": 10.6}]}, "ground_state": {"method": "r²SCAN+U", "program": "dft", "energy_above_hull_meV_per_atom": 2}, "notes_on_the_results": {"notes": ["By their coarse meshes of k-points, the list's energies can be several meV off.", "The pairs that O bridges at over 140° are Ti–O–Ti at 3.95 Å (180°) and 3.99 Å (176 to 180°).", "This is the lowest state found from 14 collinear starts. The list's distances and energies, per Ti, are from rougher runs with fewer k-points, on the structure relaxed from parallel spins. With the full k-points, and relaxed only where that promised a gain, the best other state lies 5.4 meV per Ti higher.", "The electrons with a U may settle in several states, and this is the lowest that a search found in this cell.", "The ground state's Fermi level lies about 0.5 eV above a gap of about 2.4 eV, with 1 electron between them for every 20 atoms. The minority spin has a gap of 3.01 eV, with the Fermi level within 0.05 eV of its upper edge.", "The crystal comes out as a metal with its U, which suits insulators: a U favours moments, and an order of charges or orbitals that would open a gap can be missed."]}}